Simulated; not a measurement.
{"formula": "Ba3In2As4", "space_group": "C2/m", "property": "refractive index and optical absorption", "method": {"name": "r²SCAN+rVV10 by independent particles, moved to HSE06's gap, without excitons, local fields, phonons or spin–orbit coupling", "program": "dft", "known_error": "In our tests on 54 crystals with direct gaps over 1.2 eV, it missed the refractive index measured below the gap by 3% on average, while Abbe numbers were about a quarter too high, and absorption near the edge was often only half the measured."}, "notes": ["Coordinates of k are in the reciprocal axes of the conventional cell."], "caution": "The crystal's structure or ground state is in some doubt; see the notes after the results.", "values": {"refractive_index_at_long_wavelengths": 3.3, "electronic_permittivity": 10.9, "refractive_index_at_589_nm": 3.87, "refractive_index_at_589_nm_by_polarisation": {"at 16° from c": 3.98, "along b": 3.85, "at 50° from a": 3.97}, "birefringence_at_long_wavelengths": 0.262, "birefringence_at_589_nm": 0.127, "abbe_number": null, "onset_of_direct_absorption_at_1_per_μm_eV": 0.76, "onset_above_band_gap_eV": 0.27, "onset_of_direct_absorption_at_10_per_μm_eV": 1.95, "direct_absorption_at_589_nm_per_μm": 26, "efficiency_of_an_ideal_solar_cell_0.5_μm_thick_by_direct_absorption_percent": 10.6}, "structure": {"cell": {"a": 14.966, "b": 4.447, "c": 10.141, "beta": 123.74}, "sites": [["Ba", "2a", 0, 0, 0], ["Ba", "4i", 0.3702, 0, 0.2627], ["In", "4i", 0.3161, 0, 0.6547], ["As", "4i", 0.1006, 0, 0.4075], ["As", "4i", 0.3162, 0, 0.9091]], "relaxed_in": "r²SCAN+rVV10", "starting_structure": "a calculated one from the Alexandria database"}, "ground_state": {"method": "r²SCAN+rVV10", "program": "dft", "energy_above_hull_meV_per_atom": 33, "magnetic_order": "none"}, "notes_on_the_results": {"notes": ["Every transition is moved up by 0.30 eV, which makes the least direct gap 0.76 eV, as in HSE06. The band gap in HSE06 is 0.49 eV, and without phonons nothing is absorbed between the two.", "The transition across r²SCAN+rVV10's least direct gap, at the zone-boundary point k = (0, 0, 0.5), is weak: its Kane energy 2|p|²/m is 0.59 eV, as a mean over polarisations. The first transition at that point whose mean Kane energy is 1 eV or more lies 1.62 eV higher.", "Some polarisation reaches 1 per μm at 0.76 eV, and at 1.42 eV all of them do, a spread of 0.66 eV. The first polarisation lies along b and the last at 47° from a, 90° apart.", "Up to 8 eV, the mean ε₂, smoothed by 0.1 eV, has peaks of 1.1 at 0.9 eV, 14 at 3.2 eV and 11 at 4.6 eV.", "Light of 589 nm lies above the direct gap, so the index there is the real part of a complex one, which we haven't tested and which can change fast with the wavelength. The mean index doesn't rise from 656 nm to 486, where it is 4.04 and 3.99, so it has no Abbe number.", "Sunlight (AM1.5G) offers 66.8 mA/cm² above the band gap of 0.49 eV, of which a film 500 nm thick on a mirror, with no reflection at its front, absorbs 50.7 by direct transitions. With only the radiative loss of a perfect absorber with that gap, a film's efficiency would be 10.6%.", "The onsets share the error of HSE06's gap. In our tests on 27 semiconductors to which it gave under 1 eV, HSE06 missed the measured gap by 0.2 eV on average.", "The remaining notes are on the crystal's structure and ground state.", "The crystal lies 33 meV per atom above another structure of this formula, one built by analogy with a form of Ba₃In₂P₄, in space group C2/c.", "In r²SCAN+rVV10, a gap as narrow as this crystal's is often half the real one, or less."]}, "run_times": {"this_property": ["HSE06 single point with band energies, 4 runs (9 atoms, 72 k-points): from 24 s (bands at 8 k-points) to 28 s (bands at 14 k-points) on 16 vCPUs (AMD EPYC), summing to 1.7 min.", "r²SCAN+rVV10 single point with independent-particle optics (9 atoms, 135 k-points, 123 bands, k·p interpolation between the k-points): 88 s on 4 vCPUs (Intel Xeon).", "r²SCAN+rVV10 single point with independent-particle optics (9 atoms, 135 k-points, 1 k-point for the optics, 28 empty bands): 48 s on 4 vCPUs (Intel Xeon).", "Together these used 37 vCPU-minutes."]}}